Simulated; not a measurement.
{"material": "amorphous Si₃₆Zn₃₄B₃₀ oxide", "family": "silicate glasses and oxynitrides", "design": {"base": "Zn", "second": "B", "second_percent": 30, "third": "Si", "third_percent": 36, "fourth": null, "fourth_percent": 0, "nitrogen": 0}, "nominal_atomic_percent": {"B": 11.95, "O": 60.16, "Si": 14.34, "Zn": 13.55}, "method": "One cell of this glass, which learned potentials quenched from the melt and DFT then relaxed. One cell's values scatter about the glass's. Springs kept the hot anions from pairing. So fast a quench leaves more disorder than a real glass has, and the composition may really crystallise or unmix. VASP then calculated the cells in r²SCAN+rVV10 at one k-point, without spin. A cell counts as relaxed if no force is over 0.15 eV/Å. A learned potential proposes how the ions follow a strain or a field, and directions in which it slides are pinned. That can leave one cell's modulus a fifth too high. The moduli are Voigt's averages, an upper bound. Neighbours are counted within 1.32 times the cation's usual distance to its three nearest anions, and their means are over the cations. The mean bond length averages each kind of bond's median. The formation energy is from the elements' crystals and molecules, whose runs had their own cutoff and k-meshes, with no correction. The electrons' responses are plain r²SCAN's. The spectrum is of independent electrons on a finer mesh, with the empty bands raised by HSE06's shift. Tauc's line is fitted where α is 30,000 to 200,000 per cm, and no gap is given where it ends well below the cells' lowest transitions. The index is at 633 nm, from ε∞ in a finite field, with that spectrum's dispersion.", "check_against_measurements": {"summary": "Against measurements on dense films and bulk glasses of oxides and oxynitrides, this method's mean error, and its root-mean-square error in a change, were: density 1% low and 5% (45 cases); Young's modulus 18% low and 21% (29 cases); index 1% high and 3% (34 cases); dielectric constant κ 3% low and 37% (76 cases); Tauc gap 13% low and 23% (31 cases, and 1 with no value). Over amorphous materials of all sorts, they were 1% high and 2% for 50 bond lengths, and 1% high and 13% for 53 coordination numbers. No formation energy or thermal conductivity was compared.", "properties": {"density": {"bar": "met", "least_change_taken_as_resolved": "12%"}, "Young's modulus": {"bar": "missed, with an error in a change of 21% (23% among films), against a bar of 11% and 64% for predicting no change", "least_change_taken_as_resolved": "26%"}, "refractive index": {"bar": "missed, with an error in a change of 4.1% among films, against a bar of 3.5% and 19% for predicting no change", "least_change_taken_as_resolved": "7%"}, "dielectric constant κ": {"bar": "missed, with an error in a change of 37% (45% among films), against a bar of 15% and 90% for predicting no change", "least_change_taken_as_resolved": "57%"}, "Tauc gap": {"bar": "missed, with an error in a change of 23%, against a bar of 9% and 39% for predicting no change", "least_change_taken_as_resolved": "26%"}, "mean bond length": {"bar": "missed, with an error in a change of 2.7% among films, against a bar of 2% and 22% for predicting no change", "least_change_taken_as_resolved": "4%"}, "mean coordination number": {"bar": "missed, with an error in a change of 13% (15% among films), against a bar of 10% and 69% for predicting no change", "least_change_taken_as_resolved": "17%"}}}, "atoms_in_the_cell": {"B": 12, "O": 59, "Si": 14, "Zn": 13}, "density_g_per_cm3": 2.983, "youngs_modulus_gpa": 63.184, "mean_coordination": 3.795, "mean_bond_length_angstrom": 1.702, "formation_energy_ev_per_atom": -2.436, "static_dielectric_constant": 5.54, "refractive_index": 1.576, "tauc_gap_ev": 4.87, "bulk_modulus_gpa": 51.848, "shear_modulus_gpa": 24.36, "electronic_dielectric_constant": 2.448, "hse06_gap_between_levels_at_gamma_ev": 5.02, "failures": [], "structure_from_the_learned_potential": {"cubic_cell_side_angstrom": 10.99, "positions_angstrom": {"B": [[2.913, 6.81, 1.239], [3.416, 8.783, 6.9], [10.902, 1.009, 10.086], [5.149, 0.744, 2.105], [6.624, 4.318, 0.525], [5.944, 5.727, 9.745], [5.445, 1.428, 4.378], [0.833, 0.025, 3.122], [1.825, 3.16, 1.912], [6.221, 0.298, 8.211], [0.28, 4.4, 0.387], [7.074, 8.879, 2.352]], "O": [[2.081, 4.3, 5.578], [3.124, 5.599, 1.09], [10.13, 5.383, 4.302], [4.608, 1.078, 3.307], [7.37, 7.582, 7.134], [10.587, 0.026, 9.143], [2.758, 8.08, 1.318], [1.111, 4.437, 10.284], [8.428, 4.44, 7.414], [7.488, 10.011, 10.49], [2.672, 10.412, 10.335], [4.775, 8.833, 10.131], [4.397, 7.843, 6.924], [3.985, 4.819, 3.663], [0.214, 7.764, 5.096], [2.534, 8.799, 5.853], [6.165, 3.904, 1.729], [6.423, 10.03, 7.703], [10.937, 1.048, 3.324], [10.634, 7.337, 2.568], [7.898, 9.671, 5.536], [6.325, 1.233, 1.6], [2.916, 2.73, 1.223], [0.578, 3.374, 1.317], [1.007, 10.072, 4.118], [7.949, 4.418, 0.224], [4.982, 6.121, 8.884], [3.313, 9.702, 7.911], [10.355, 3.311, 8.724], [8.92, 3.414, 2.851], [1.056, 1.766, 9.913], [0.34, 9.896, 6.728], [9.659, 0.919, 6.775], [6.455, 9.65, 3.306], [1.943, 3.461, 8.01], [9.551, 5.83, 9.276], [9.206, 3.061, 5.374], [10.111, 1.069, 0.198], [10.518, 9.076, 0.629], [1.851, 3.425, 3.232], [4.46, 10.933, 1.217], [2.834, 5.897, 7.445], [0.184, 5.272, 7.254], [1.614, 6.048, 3.663], [5.887, 0.393, 5.162], [10.218, 5.148, 0.604], [6.907, 1.421, 8.064], [5.972, 2.661, 4.453], [8.461, 8.861, 2.368], [7.109, 6.426, 9.93], [5.37, 5.407, 6.41], [8.783, 7.133, 0.553], [6.286, 8.236, 1.45], [8.999, 9.519, 7.893], [1.52, 10.916, 1.933], [5.069, 0.304, 9.184], [5.668, 4.651, 10.568], [8.122, 0.718, 3.809], [7.558, 5.06, 4.612]], "Si": [[1.006, 9.15, 5.451], [0.923, 3.228, 9.219], [7.153, 10.597, 4.457], [2.427, 4.693, 4.066], [8.941, 4.241, 4.293], [10.142, 10.609, 7.566], [8.831, 5.721, 10.734], [1.74, 4.785, 7.066], [4.429, 6.287, 7.375], [3.957, 10.006, 9.369], [0.108, 6.619, 3.944], [9.845, 4.768, 8.103], [9.623, 8.062, 1.557], [7.636, 9.122, 7.056]], "Zn": [[7.223, 2.484, 2.83], [6.754, 8.264, 10.353], [4.285, 4.121, 1.776], [7.388, 5.85, 6.474], [4.564, 8.983, 1.106], [10.103, 2.139, 1.931], [5.62, 4.551, 4.684], [2.748, 0.883, 0.678], [1.416, 9.457, 0.635], [6.229, 0.345, 10.873], [9.72, 1.265, 4.831], [9.278, 10.275, 10.692], [8.254, 2.414, 7.07]]}}, "structure_relaxed_by_dft": {"cubic_cell_side_angstrom": 10.885, "positions_angstrom": {"B": [[2.825, 6.73, 1.217], [3.437, 8.709, 6.764], [10.805, 1.025, 9.996], [5.029, 0.745, 2.126], [6.617, 4.238, 0.573], [5.872, 5.612, 9.68], [5.342, 1.401, 4.417], [0.815, 0.051, 3.045], [1.861, 3.124, 1.878], [6.153, 0.289, 8.15], [0.319, 4.418, 0.391], [6.964, 8.786, 2.329]], "O": [[2.128, 4.298, 5.509], [3.056, 5.531, 1.015], [10.06, 5.338, 4.256], [4.504, 1.076, 3.338], [7.306, 7.465, 7.164], [10.536, 0.03, 9.054], [2.686, 7.999, 1.331], [1.149, 4.436, 10.177], [8.31, 4.361, 7.393], [7.366, 9.918, 10.376], [2.599, 10.282, 10.179], [4.69, 8.701, 10.018], [4.408, 7.758, 6.835], [3.996, 4.846, 3.567], [0.252, 7.677, 5.057], [2.588, 8.734, 5.692], [6.169, 3.899, 1.8], [6.357, 9.914, 7.644], [10.823, 1.078, 3.268], [10.535, 7.317, 2.531], [7.818, 9.5, 5.487], [6.211, 1.235, 1.623], [2.933, 2.721, 1.146], [0.601, 3.392, 1.328], [0.983, 9.98, 4.029], [7.929, 4.315, 0.211], [4.896, 6.019, 8.846], [3.307, 9.63, 7.765], [10.279, 3.262, 8.672], [8.819, 3.402, 2.811], [1.097, 1.756, 9.872], [0.4, 9.792, 6.662], [9.575, 0.897, 6.703], [6.327, 9.548, 3.282], [1.964, 3.416, 7.916], [9.488, 5.8, 9.175], [9.129, 3.043, 5.331], [9.962, 1.113, 0.166], [10.386, 9.016, 0.581], [1.924, 3.341, 3.208], [4.346, 10.834, 1.228], [2.766, 5.903, 7.409], [0.166, 5.191, 7.144], [1.617, 5.987, 3.545], [5.792, 0.343, 5.178], [10.155, 5.174, 0.608], [6.849, 1.408, 8.02], [5.894, 2.623, 4.523], [8.351, 8.816, 2.355], [7.047, 6.304, 9.838], [5.29, 5.295, 6.382], [8.65, 7.083, 0.552], [6.19, 8.115, 1.434], [8.943, 9.41, 7.842], [1.476, 10.845, 1.847], [4.997, 0.298, 9.107], [5.618, 4.54, 10.523], [8.017, 0.694, 3.812], [7.49, 5.042, 4.579]], "Si": [[1.043, 9.071, 5.359], [0.962, 3.205, 9.145], [7.048, 10.456, 4.448], [2.452, 4.661, 3.989], [8.865, 4.218, 4.248], [10.091, 10.494, 7.495], [8.741, 5.675, 10.622], [1.733, 4.75, 6.989], [4.377, 6.218, 7.329], [3.899, 9.887, 9.248], [0.128, 6.568, 3.879], [9.745, 4.701, 8.03], [9.505, 8.022, 1.532], [7.572, 9.002, 7.026]], "Zn": [[7.149, 2.414, 2.891], [6.658, 8.157, 10.236], [4.283, 4.11, 1.688], [7.285, 5.757, 6.458], [4.483, 8.902, 1.117], [9.987, 2.163, 1.87], [5.576, 4.531, 4.613], [2.684, 0.902, 0.566], [1.383, 9.347, 0.587], [6.145, 0.376, 10.789], [9.654, 1.25, 4.784], [9.152, 10.188, 10.522], [8.148, 2.374, 6.986]]}}, "run_times": ["melt and quench on the learned potential PET-MAD-S 1.6 (with VASP's single points, to correct its pressure), 6 runs (98 to 103 atoms): 7,804 to 8,849 s each on 4 vCPUs (AMD EPYC).", "r²SCAN+rVV10 relaxation in VASP, 6 runs (98 to 103 atoms): 609 to 1,751 s each on 16 vCPUs (AMD EPYC, Intel Xeon).", "r²SCAN response to a field in VASP, 4 runs (98 to 103 atoms): 1,272 to 2,827 s each on 16 vCPUs (AMD EPYC, Intel Xeon).", "r²SCAN+rVV10 force constants in VASP, 4 runs (98 to 103 atoms): 897 to 1,643 s each on 16 vCPUs (AMD EPYC, Intel Xeon).", "r²SCAN+rVV10 elastic constants in VASP, 6 runs (98 to 103 atoms): 1,740 to 2,563 s each on 16 vCPUs (AMD EPYC, Intel Xeon).", "HSE06 levels in VASP, 4 runs (98 to 103 atoms): 156 to 197 s each on 16 vCPUs (AMD EPYC, Intel Xeon).", "r²SCAN optical spectrum in VASP, 4 runs (98 to 103 atoms): 598 to 772 s each on 16 vCPUs (AMD EPYC, Intel Xeon).", "r²SCAN response to a field in VASP (again, by damped steps, as the Born charges had missed their sum rule) (103 atoms): 2,158 s on 16 vCPUs (AMD EPYC)."]}